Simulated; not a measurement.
{"formula": "Sc3Sb2Te", "space_group": "Immm", "property": "relaxed structure and formation energy", "method": {"name": "r²SCAN+rVV10", "program": "dft", "known_error": "On compounds with a large volume per atom in our tests, it missed measured formation enthalpies by 0.06 eV per atom and volumes by 1.7% on average. Its competing phases and elements may have used one too. Put on one zero, their energies agreed within 0.13 meV per atom in nine of ten, but about one magnetic run in fifty ended in another state."}, "notes": ["A learned potential took the relaxation's first steps, and DFT finished it. No distortion of lower symmetry was looked for, except any that an order of spins or orbitals brings, so the crystal may be unstable against one.", "The values with spin–orbit coupling rest on a further run, with no atom moved. All the others leave it out.", "The hull is built from a list of measured and predicted phases of these elements, in the same method. Most of those were relaxed by a learned potential and then loosely by DFT, which in a few left the potential's cell as it was.", "In our tests the cohesive energies of 22 transition metals missed by 0.4 eV per atom on average, and a compound carries its elements' errors in proportion.", "The states at the Fermi level are averaged over about 0.1 eV.", "A label such as Sc1 counts that element's sites, in the structure's order.", "The formation energy is relative to hcp Sc (ferromagnetic in r²SCAN+rVV10, unlike the real metal; the moments lower it by about 40 meV per atom), rhombohedral Sb and trigonal Te."], "structure": {"cell": {"a": 4.144, "b": 5.854, "c": 12.445}, "sites": [["Sc", "2a", 0, 0, 0], ["Sc", "4i", 0, 0, 0.3267], ["Sb", "4j", 0.5, 0, 0.1648], ["Te", "2d", 0.5, 0, 0.5]], "relaxed_in": "r²SCAN+rVV10", "before_relaxation": {"source": "a calculated one from the Alexandria database", "space_group": "Immm", "cell": {"a": 4.166, "b": 5.895, "c": 12.478}, "sites": [["Sc", "2a", 0, 0, 0], ["Sc", "4i", 0, 0, 0.3274], ["Sb", "4j", 0.5, 0, 0.1649], ["Te", "2d", 0.5, 0, 0.5]]}}, "values": {"formation_energy_eV_per_atom": -1.226, "energy_above_hull_meV_per_atom": 14, "cohesive_energy_eV_per_atom": 4.68, "band_gap_eV": 0.0, "states_at_fermi_level_per_eV_per_atom": 0.37, "unenhanced_sommerfeld_coefficient_mJ_per_K2_per_mol_of_atoms": 0.88, "density_g_per_cm3": 5.57, "volume_Å3_per_atom": 25.16, "magnetic_order": "none", "formation_energy_with_spin_orbit_eV_per_atom": -1.223, "band_gap_with_spin_orbit_eV": 0.0, "states_at_fermi_level_with_spin_orbit_per_eV_per_atom": 0.38, "dimensions_of_bonding": 3, "is_polar": false, "nearest_neighbours_Å": {"Sc–Sb": 2.89, "Sc–Te": 2.93}, "neighbours": {"Sc1": "4 Sb at 2.92 Å and 2 Te at 2.93 Å", "Sc2": "4 Sb (2 at 2.89 and 2 at 2.93 Å) and 2 Te at 2.99 Å", "Sb": "6 Sc (2 at 2.89, 2 at 2.92 and 2 at 2.93 Å) [octahedron]", "Te": "6 Sc (2 at 2.93 and 4 at 2.99 Å) [TeSc₆ octahedron]"}, "lowest_mixture_of_other_formulas": [{"formula": "Sc6Sb5Te", "space_group": "C2/m", "share_of_atoms": 0.5, "formation_energy_eV_per_atom": -1.189, "structure_is_from": "Alexandria"}, {"formula": "Sc2SbTe", "space_group": "P6_3/mmc", "share_of_atoms": 0.5, "formation_energy_eV_per_atom": -1.286, "structure_is_by_analogy": true}], "energy_above_that_mixture_meV_per_atom": 11}, "notes_on_the_results": {"notes": ["The crystal lies 14 meV per atom above another structure of this formula, one built by analogy with a form of Sc₃P₂Te, in space group P6_3/mmc. That structure has a formation energy of −1.240 eV per atom and 25.3 Å³ per atom, and is listed with 12 atoms in its primitive cell. On its own mesh of k-points, that structure's gap is zero in r²SCAN+rVV10.", "The relaxed crystal is itself among the listed phases, one from Alexandria.", "No lower state came from starting with parallel spins."]}, "run_times": {"relaxation_and_ground_state": ["The learned potential PET-MAD, first guess at the structure, which DFT may not use (6 atoms): 10 s on 4 vCPUs (AMD EPYC).", "r²SCAN+rVV10 single point, 4 runs (6 atoms): from 8 s (576 k-points) to 34 s (192 k-points, spin-polarised, light settings) on 4 vCPUs, summing to 70 s.", "r²SCAN+rVV10 single point (6 atoms, 192 k-points, spin-polarised, light settings): 3 s on one H100 GPU.", "r²SCAN+rVV10 relaxation (6 atoms, 243 k-points, 5 steps): 15 s on 4 vCPUs (Intel Xeon 6975P-C).", "r²SCAN+rVV10 single point with band energies (6 atoms, 320 k-points, bands at 249 k-points): 20 s on 4 vCPUs (Intel Xeon 6975P-C).", "r²SCAN+rVV10 single point with density of states (6 atoms, 135 k-points, 1,080-point k-mesh for the density of states): 5 s on 16 vCPUs (AMD EPYC).", "r²SCAN+rVV10+SOC single point with density of states (6 atoms, 135 k-points, 1,080-point k-mesh for the density of states): 11 s on 16 vCPUs (AMD EPYC).", "Together these used 12 vCPU-minutes and 3 s of an H100."]}}